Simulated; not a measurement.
{"formula": "CaY2Te4", "space_group": "P2/m", "property": "Seebeck coefficient against doping and temperature", "of": {"carriers": "holes"}, "method": {"name": "Boltzmann equation at a constant relaxation time, on r²SCAN's bands with spin–orbit coupling and without rVV10", "program": "The DFT code and BoltzTraP2 26.3.1", "known_error": "In our tests on 18 doped crystals with gaps under 1 eV in r²SCAN, it missed 76 measured coefficients by 24 μV/K in the median, and nine in ten by under 100."}, "notes": ["Each mass is that of one parabolic band with as many holes and the same conductivity or Seebeck coefficient. Those are of the holes alone, and count the undoped crystal's own among them.", "The values without an axis are for grains of all orientations side by side. In so low a symmetry the axes are the conductivity's principal ones, which are found anew at each doping and temperature.", "While one sign of carrier conducts, the coefficient depends on how the relaxation time changes with energy, and not on its length. The second set of values has scattering in proportion to the density of states, which in doped crystals missed measurements by more, nearly always falling short, and sometimes had the wrong sign.", "Doping only moves the Fermi level in the static crystal's bands, which is crude at 10²¹ per cm³. Phonon drag and polarons are left out, and whether the crystal can be so doped or so heated isn't calculated.", "The remaining notes are on the crystal's structure and ground state.", "Without spin–orbit coupling, a narrow gap in r²SCAN+rVV10 of a compound of Sb, Te, Hg or Tl can be too wide as well as too narrow.", "With spin–orbit coupling a gap in r²SCAN+rVV10 is usually too narrow, so it needn't be nearer the real one than the gap without."], "caution": "Some of these results are doubtful; see the notes after them.", "structure": {"cell": {"a": 7.498, "b": 4.386, "c": 7.654, "beta": 108.14}, "sites": [["Ca", "1a", 0, 0, 0], ["Y", "1f", 0, 0.5, 0.5], ["Y", "1g", 0.5, 0, 0.5], ["Te", "2m", 0.2474, 0, 0.7409], ["Te", "2n", 0.2597, 0.5, 0.2526]], "relaxed_in": "r²SCAN+rVV10", "starting_structure": "a calculated one from the Materials Project"}, "values": {"net_doping_per_cm3": [1e+18, 1e+19, 1e+20, 1e+21], "seebeck_coefficient_microvolt_per_K": {"300 K": [379, 198, 90, 25], "600 K": [501, 319, 160, 49], "900 K": [94, 368, 211, 71]}, "seebeck_coefficient_with_scattering_by_density_of_states_microvolt_per_K": {"300 K": [306, 125, 33, 3], "600 K": [407, 222, 77, 8], "900 K": [142, 275, 120, 16]}, "seebeck_coefficient_by_axis_microvolt_per_K": {"best conducting": {"300 K": [375, 194, 88, 29], "600 K": [496, 316, 160, 58], "900 K": [50, 367, 216, 84]}, "second": {"300 K": [374, 192, 87, 22], "600 K": [497, 312, 156, 43], "900 K": [75, 369, 206, 61]}, "third": {"300 K": [399, 220, 100, 21], "600 K": [519, 338, 165, 41], "900 K": [206, 368, 210, 60]}}, "conductivity_over_relaxation_time_1e18_per_ohm_m_s": {"300 K": [0.067, 0.63, 5.0, 34], "600 K": [0.055, 0.53, 4.7, 33], "900 K": [0.14, 0.48, 4.3, 30]}, "conductivity_over_relaxation_time_by_axis_1e18_per_ohm_m_s": {"best conducting": {"300 K": [0.084, 0.78, 5.8, 44], "600 K": [0.066, 0.64, 5.6, 42], "900 K": [0.17, 0.58, 5.2, 40]}, "second": {"300 K": [0.082, 0.76, 5.6, 37], "600 K": [0.063, 0.61, 5.3, 34], "900 K": [0.14, 0.53, 4.8, 31]}, "third": {"300 K": [0.035, 0.35, 3.5, 22], "600 K": [0.035, 0.34, 3.4, 21], "900 K": [0.091, 0.33, 3.0, 20]}}, "undoped_seebeck_coefficient_microvolt_per_K": {"300 K": -75, "600 K": -102, "900 K": -105}, "undoped_seebeck_coefficient_with_scattering_by_density_of_states_microvolt_per_K": {"300 K": 249, "600 K": 42, "900 K": -9}, "undoped_seebeck_coefficient_by_axis_microvolt_per_K": {"best conducting": {"300 K": -203, "600 K": -176, "900 K": -148}, "second": {"300 K": -185, "600 K": -186, "900 K": -167}, "third": {"300 K": 605, "600 K": 267, "900 K": 102}}, "undoped_conductivity_over_relaxation_time_1e18_per_ohm_m_s": {"300 K": 6.7e-06, "600 K": 0.0087, "900 K": 0.13}, "undoped_conductivity_over_relaxation_time_by_axis_1e18_per_ohm_m_s": {"best conducting": {"300 K": 9.4e-06, "600 K": 0.012, "900 K": 0.18}, "second": {"300 K": 7.7e-06, "600 K": 0.0097, "900 K": 0.14}, "third": {"300 K": 3e-06, "600 K": 0.0046, "900 K": 0.079}}, "undoped_carriers_of_each_sign_per_cm3": {"300 K": 48000000000000.0, "600 K": 7.1e+16, "900 K": 1.2e+18}, "fermi_level_below_the_valence_band_top_eV": {"300 K": [-0.05, 0.02, 0.14, 0.42], "600 K": [-0.16, -0.04, 0.12, 0.41], "900 K": [-0.27, -0.13, 0.07, 0.39]}, "conductivity_mass_in_electron_masses": {"300 K": [0.42, 0.45, 0.56, 0.83], "600 K": [0.52, 0.53, 0.6, 0.87], "900 K": [0.6, 0.61, 0.65, 0.93]}, "seebeck_mass_in_electron_masses": {"300 K": [0.41, 0.44, 0.69, 0.83], "600 K": [0.57, 0.59, 0.72, 0.83], "900 K": [0.69, 0.7, 0.76, 0.81]}, "highest_power_factor_over_relaxation_time_1e10_W_per_m_K2_s": {"300 K": 4.2, "600 K": 13, "900 K": 23}, "doping_at_that_power_factor_per_cm3": {"300 K": 2e+20, "600 K": 2e+20, "900 K": 3e+20}, "seebeck_coefficient_at_that_power_factor_microvolt_per_K": {"300 K": 75, "600 K": 114, "900 K": 140}, "with_a_coefficient_of_at_least_100_microvolt_per_K": {"highest_power_factor_over_relaxation_time_1e10_W_per_m_K2_s": {"300 K": 3.8}, "doping_at_that_power_factor_per_cm3": {"300 K": 7e+19}, "seebeck_coefficient_at_that_power_factor_microvolt_per_K": {"300 K": 100}}, "gap_of_these_bands_eV": 0.62}, "ground_state": {"method": "r²SCAN+rVV10", "program": "dft", "energy_above_hull_meV_per_atom": 13, "magnetic_order": "none"}, "notes_on_the_results": {"notes": ["The undoped crystal's own electrons and holes change the coefficient by 10 μV/K or more up to 10¹⁹ per cm³ at 900 K, and the second set's often at heavier doping and lower temperature too. Those values hang on the gap, and on giving electrons and holes the same relaxation time. r²SCAN usually makes a gap too narrow. HSE06 gives these bands a gap of 0.90 eV.", "The bands have a gap of 0.62 eV, against a gap of 0.90 eV without spin–orbit coupling.", "Within 0.3 eV of their top, the valence bands have maxima at Γ (one valley) and at Γ (one valley, 0.11 eV lower).", "The sums count the calculated bands' states within 1.2 eV of the band edges, with BoltzTraP2's limit on the Fermi function's argument (fd._FD_XMAX) set to 60. For the second set, our script finds the mean squared velocity at each energy in bins of 0.005 meV, on up to eight randomly shifted k-meshes.", "BoltzTraP2 interpolated the bands from 294 k-points that symmetry leaves distinct, and misses further points near the edges by about 1 meV. As a check, the sums were repeated with those further points in the interpolation, with other random shifts. That changes the given tables of Seebeck coefficients and conductivities by 1% or less, with a coefficient's size taken as at least 86 μV/K and at most 500.", "The undoped values hang on the gap, and the coefficient above all on the assumption that electrons and holes have the same relaxation time. At 300 and 600 K the two sets disagree even in its sign, so the bands alone don't settle it. At 300 and 600 K they hold only for a perfect crystal, since a real one's defects can outnumber so few carriers.", "The highest power factor is sought among the dopings of 10¹⁷ to 10²¹ per cm³ that give the coefficient the carriers' own sign, and leave the Fermi level within 0.5 eV of the gap. At 300 K its coefficient is under 100 μV/K in size, so the carriers' own conduction of heat would leave a poor thermoelectric."]}, "run_times": {"this_property": ["r²SCAN single point, 2 runs (7 atoms): 7 s (36 k-points) and 22 s (150 k-points) on 4 vCPUs (Intel Xeon).", "r²SCAN single point with band energies, 2 runs (7 atoms, 96 k-points): 9 s (bands at 5 k-points) and 33 s (bands at 134 k-points) on 4 vCPUs.", "r²SCAN+SOC single point with band energies, 3 runs (7 atoms, 80 k-points): from 13 s (bands at 48 k-points) to 59 s (bands at 133 k-points) on 16 vCPUs, summing to 2.1 min.", "BoltzTraP2, band interpolation and Boltzmann transport, 2 runs (7 atoms, 5 bands): 10 s (294 irreducible k-points) and 10 s (326 irreducible k-points) on 4 vCPUs (AMD EPYC).", "BoltzTraP2, band interpolation and search for valleys (7 atoms, 5 bands, 294 irreducible k-points): 2 s on 4 vCPUs (AMD EPYC).", "Together these used 40 vCPU-minutes."]}}